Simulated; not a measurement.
{"material": "amorphous SiO₂/largely crystalline HfO₂ with an oxide layer of 75% Nb and 25% Th", "family": "dipole layers between amorphous silica and largely crystalline hafnia", "design": {"dopant": "Nb", "codopant": "Th", "share": 25}, "added_cations_1e14_per_cm2": {"Nb": 5.44, "Th": 1.81}, "method": "Learned potentials made this structure. NEP89 quenched the two films, and PET-MAD relaxed them, and then, with every mass set to 25 u, melted the middle of the stack at 5000 K, held it at 3200 K for 4.5 ps, cooled it to 1400 K in 9 ps and then to 100 K, and relaxed it. r²SCAN at 500 eV (PAW, Γ point, dipole correction) then relaxed it for up to 12 steps, towards 0.12 eV/Å. Atoms tagged 0 stayed where the potentials put them, and those tagged 2 moved as one body. The undoped stacks' and crystalline oxides' values were calculated beforehand in the DFT code, with the same PAW files. A threshold shift is the vacuum step of a blank, which is the same stack with a layer of HfO₂, less this stack's.", "check_against_measurements": "This method missed its check: for six elements, differences between mean shifts were 0.32 V off, where 0.25 was allowed and predicting no change gives 0.44. That supports a large change's direction, and not its size. The other quantities are unchecked. No measured shift was compared for Nb. No measured shift was compared for Th.", "limits": "There is no silicon channel, gate metal or fixed charge, and the layer was put at the interface by hand. The potentials have no explicit long-range electrostatics. PET-MAD's energies favour large dipoles more than r²SCAN's do, so it probably exaggerates differences between layers. The slab's free faces can set its gap. The melt's height is fixed by an assumed volume for each oxide, which the added thickness mostly repeats.", "note": "This is one small glass. Its step scatters from glass to glass by 0.6 to 1.2 V, depending on the layer, so only the mean of many is a prediction. A state's shares are as the DFT code divides it among the atoms, and another division would give other shares.", "zero_of_the_shifts": "The blank only adds HfO₂ to HfO₂, which should shift nothing, yet its vacuum step lies 0.26 ± 0.05 V from that of the stack with no layer, for an unknown cause. So the zero of these shifts is unsure by about that much, and those from the blank were mostly more negative than the measured ones. This layer's mean shift is negative from the blank and positive from the stack with no layer, so the calculation doesn't show which way it moves a threshold.", "threshold_shift_of_all_cells_V": {"mean": -0.131, "standard_error": 0.058, "cells": 126, "mean_from_the_stack_with_no_layer": 0.15}, "r2SCAN": {"vacuum_step_hafnia_less_silica_eV": -1.688, "slab_gap_eV": 2.859, "highest_filled_state_shares": {"O": 0.95, "Si": 0.01, "Hf": 0.01, "Nb": 0.01, "Th": 0.02}, "lowest_empty_state_shares": {"O": 0.36, "Si": 0.0, "Hf": 0.04, "Nb": 0.59, "Th": 0.0}, "threshold_shift_V": 0.349, "largest_force_left_eV_per_angstrom": 0.076, "dopants": {"Nb": {"effective_coordination_number": 5.09, "oxygen_bond_angstrom": 1.945, "share_of_its_oxygens_on_Si": 0.27, "share_of_its_oxygens_on_Hf": 0.63}, "Th": {"effective_coordination_number": 5.43, "oxygen_bond_angstrom": 2.315, "share_of_its_oxygens_on_Si": 0.27, "share_of_its_oxygens_on_Hf": 0.55}}, "Si_O_Si_bridges": 42, "oxygens_on_one_Si": 12, "O_O_bonds": 0}, "structure_from_the_learned_potentials": {"cell_angstrom": [10.5, 10.5, 30.0], "elements": "O Si O O O O Si O O O Si O O O Si O O Si O Si O Si O O O Si O Si Si O Si Si O O O O Si O O O O O Si O O O O O Si Si Si Si O O O O O O O O Si O O Si Si Si O O Si O Si O Hf O O O Hf Hf Hf O O O Hf Hf O O O Hf Hf O O Hf O O O O Hf O O Hf Hf Hf O O O O O O Hf O Hf O O O O O Hf O Hf Hf O Hf O Hf O O O O O O Hf O Hf O O O O O Hf Hf O O O O Nb O O O Nb Nb O O O O O O O Nb Nb O Nb O O Th O O O O O O Th", "tags": "101011110110010110111010100010111101110000100001001010100100000101101100222222211122122112121111122112221122211121212121212121212211221212111211111111111111111111111111111", "positions_angstrom": [[7.929, 0.575, 11.29], [9.276, 6.598, 8.839], [2.907, 0.541, 11.232], [2.996, 5.014, 5.122], [9.335, 2.363, 10.128], [7.104, 8.904, 12.398], [8.964, 3.769, 13.714], [4.639, 8.006, 12.79], [1.563, 6.036, 6.853], [8.577, 6.191, 10.25], [2.72, 2.123, 11.668], [9.256, 2.443, 7.406], [2.486, 1.594, 8.846], [7.028, 6.469, 12.578], [8.118, 1.306, 7.295], [9.534, 9.813, 13.129], [2.398, 2.157, 13.263], [5.619, 5.34, 8.393], [4.009, 2.892, 11.08], [2.417, 0.242, 9.723], [4.939, 6.45, 16.864], [3.418, 9.474, 7.376], [1.468, 3.672, 15.165], [8.483, 7.932, 8.32], [1.955, 8.278, 13.476], [4.455, 5.193, 5.825], [5.246, 6.572, 5.462], [1.819, 4.564, 6.189], [5.197, 7.922, 16.065], [4.248, 5.209, 7.482], [3.44, 7.626, 13.879], [0.437, 2.25, 9.782], [9.777, 8.016, 15.291], [8.975, 4.785, 12.455], [0.328, 7.123, 8.785], [6.259, 7.607, 14.794], [7.996, 10.225, 12.653], [1.359, 2.725, 11.024], [0.644, 3.569, 8.693], [4.739, 2.2, 7.539], [10.146, 8.079, 6.411], [4.772, 8.794, 6.8], [6.22, 7.791, 13.131], [6.522, 4.073, 7.874], [7.016, 1.912, 6.261], [3.622, 9.763, 8.978], [6.17, 6.789, 7.92], [6.69, 2.847, 10.703], [5.922, 2.996, 6.783], [5.887, 7.631, 6.547], [7.811, 1.78, 10.21], [8.675, 8.676, 6.895], [3.63, 6.033, 14.084], [8.685, 10.321, 6.944], [0.722, 0.511, 9.738], [0.257, 4.085, 6.086], [2.465, 3.141, 6.71], [2.351, 6.755, 18.898], [2.119, 8.528, 7.229], [7.323, 1.287, 8.71], [10.026, 3.853, 7.54], [3.101, 0.407, 6.643], [5.366, 3.873, 5.523], [5.385, 3.777, 11.038], [0.922, 7.451, 7.292], [8.481, 6.194, 11.864], [5.431, 4.434, 12.481], [9.201, 5.213, 7.94], [1.11, 2.388, 14.208], [5.332, 5.022, 9.947], [3.167, 1.871, 7.391], [7.318, 8.254, 6.057], [9.805, 2.484, 23.349], [8.45, 9.487, 24.809], [3.199, 5.983, 24.819], [8.45, 5.983, 24.81], [9.818, 5.982, 23.342], [7.148, 4.231, 24.448], [9.818, 9.485, 23.34], [9.647, 5.996, 21.188], [4.291, 5.864, 21.3], [7.118, 9.488, 20.783], [1.903, 7.733, 24.449], [7.155, 7.734, 24.44], [10.139, 5.907, 17.092], [8.391, 0.747, 22.859], [6.0, 2.486, 24.877], [6.366, 6.43, 18.598], [8.485, 7.805, 20.707], [3.142, 4.226, 22.868], [7.667, 6.283, 16.987], [1.895, 0.735, 24.456], [1.446, 4.474, 18.253], [4.376, 9.439, 21.216], [9.482, 2.611, 21.146], [5.657, 1.05, 16.588], [5.749, 9.593, 19.182], [0.748, 2.484, 24.878], [5.67, 4.231, 23.064], [3.122, 0.53, 20.739], [3.18, 5.306, 17.519], [4.566, 5.984, 23.346], [0.422, 4.231, 23.066], [6.01, 5.989, 24.869], [9.261, 4.528, 15.168], [6.916, 2.677, 20.689], [3.154, 7.736, 22.864], [5.669, 0.738, 23.064], [4.553, 2.485, 23.355], [1.794, 6.112, 21.12], [0.358, 9.939, 19.432], [7.019, 4.436, 18.704], [6.011, 9.482, 24.87], [4.267, 0.553, 19.103], [5.68, 7.735, 23.052], [7.152, 6.186, 20.529], [7.148, 0.736, 24.448], [7.163, 0.388, 13.853], [4.565, 9.485, 23.348], [9.19, 7.675, 17.28], [3.191, 2.486, 24.837], [3.289, 7.617, 20.64], [8.392, 4.225, 22.86], [0.24, 2.549, 19.34], [0.758, 5.987, 24.873], [9.863, 2.735, 17.34], [3.199, 9.487, 24.82], [1.253, 1.104, 20.491], [0.422, 0.738, 23.065], [3.14, 0.747, 22.87], [8.11, 4.308, 20.713], [4.919, 7.638, 19.411], [1.897, 4.231, 24.455], [8.442, 2.486, 24.828], [9.537, 4.42, 19.205], [0.432, 7.734, 23.056], [4.154, 4.426, 19.192], [8.405, 7.736, 22.855], [7.979, 0.942, 20.695], [8.553, 4.368, 17.2], [9.731, 9.466, 21.121], [0.758, 9.481, 24.872], [8.465, 0.926, 16.041], [10.178, 7.558, 19.202], [3.222, 4.266, 20.864], [9.387, 0.925, 19.278], [0.539, 6.177, 13.846], [1.45, 3.797, 20.52], [0.696, 5.373, 15.434], [0.724, 5.8, 19.598], [7.691, 8.039, 18.766], [6.851, 0.759, 18.961], [2.093, 9.222, 20.149], [5.771, 8.866, 17.216], [2.074, 6.316, 16.183], [3.965, 2.515, 21.154], [5.121, 2.434, 14.431], [6.652, 1.656, 15.157], [0.021, 8.193, 13.61], [3.854, 8.391, 15.287], [10.155, 0.907, 16.674], [10.084, 9.552, 17.476], [0.793, 1.099, 15.166], [5.308, 4.582, 14.595], [4.201, 3.853, 16.638], [10.205, 2.739, 13.472], [1.071, 1.019, 18.096], [7.529, 3.133, 13.92], [9.53, 7.38, 12.254], [6.99, 3.292, 16.426], [5.522, 2.507, 18.248]]}, "structure_after_r2SCAN": {"cell_angstrom": [10.5, 10.5, 30.0], "elements": "O Si O O O O Si O O O Si O O O Si O O Si O Si O Si O O O Si O Si Si O Si Si O O O O Si O O O O O Si O O O O O Si Si Si Si O O O O O O O O Si O O Si Si Si O O Si O Si O Hf O O O Hf Hf Hf O O O Hf Hf O O O Hf Hf O O Hf O O O O Hf O O Hf Hf Hf O O O O O O Hf O Hf O O O O O Hf O Hf Hf O Hf O Hf O O O O O O Hf O Hf O O O O O Hf Hf O O O O Nb O O O Nb Nb O O O O O O O Nb Nb O Nb O O Th O O O O O O Th", "tags": "101011110110010110111010100010111101110000100001001010100100000101101100222222211122122112121111122112221122211121212121212121212211221212111211111111111111111111111111111", "positions_angstrom": [[8.059, 0.674, 11.305], [9.276, 6.598, 8.839], [3.012, 0.589, 11.211], [2.996, 5.014, 5.122], [9.416, 2.388, 10.093], [7.633, 9.001, 12.476], [9.455, 4.011, 13.767], [5.126, 8.323, 12.882], [1.563, 6.036, 6.853], [8.716, 6.295, 10.329], [2.882, 2.188, 11.591], [9.256, 2.443, 7.406], [2.486, 1.594, 8.846], [7.381, 6.564, 12.723], [8.118, 1.306, 7.295], [10.005, 10.05, 12.989], [2.765, 2.33, 13.194], [5.619, 5.34, 8.393], [4.154, 2.929, 10.948], [2.452, 0.246, 9.738], [5.536, 6.848, 17.015], [3.418, 9.474, 7.376], [2.01, 3.939, 15.114], [8.483, 7.932, 8.32], [2.452, 8.571, 13.555], [4.455, 5.193, 5.825], [5.246, 6.572, 5.462], [1.819, 4.564, 6.189], [5.767, 8.258, 16.14], [4.248, 5.209, 7.482], [3.937, 7.941, 13.981], [0.518, 2.255, 9.786], [10.323, 8.43, 15.278], [9.436, 4.974, 12.477], [0.328, 7.123, 8.785], [6.775, 7.849, 14.871], [8.415, 10.393, 12.662], [1.475, 2.75, 11.005], [0.644, 3.569, 8.693], [4.739, 2.2, 7.539], [10.146, 8.079, 6.411], [4.772, 8.794, 6.8], [6.676, 7.982, 13.222], [6.522, 4.073, 7.874], [7.016, 1.912, 6.261], [3.622, 9.763, 8.978], [6.17, 6.789, 7.92], [6.823, 2.936, 10.663], [5.922, 2.996, 6.783], [5.887, 7.631, 6.547], [7.892, 1.823, 10.183], [8.675, 8.676, 6.895], [4.179, 6.347, 14.152], [8.685, 10.321, 6.944], [0.772, 0.498, 9.796], [0.257, 4.085, 6.086], [2.465, 3.141, 6.71], [3.017, 7.166, 18.932], [2.119, 8.528, 7.229], [7.323, 1.287, 8.71], [10.026, 3.853, 7.54], [3.101, 0.407, 6.643], [5.366, 3.873, 5.523], [5.507, 3.831, 11.002], [0.922, 7.451, 7.292], [8.839, 6.364, 11.94], [5.583, 4.477, 12.444], [9.201, 5.213, 7.94], [1.584, 2.627, 14.239], [5.386, 5.093, 9.951], [3.167, 1.871, 7.391], [7.318, 8.254, 6.057], [10.612, 2.948, 23.375], [9.258, 9.952, 24.836], [4.007, 6.448, 24.845], [9.257, 6.448, 24.837], [10.625, 6.447, 23.368], [7.956, 4.696, 24.474], [10.625, 9.949, 23.367], [10.455, 6.44, 21.233], [5.082, 6.322, 21.312], [7.89, 9.932, 20.803], [2.71, 8.198, 24.475], [7.962, 8.199, 24.467], [10.714, 6.262, 17.012], [9.199, 1.212, 22.885], [6.808, 2.95, 24.903], [7.03, 6.822, 18.695], [9.223, 8.27, 20.714], [3.949, 4.691, 22.894], [8.288, 6.67, 17.089], [2.703, 1.2, 24.482], [2.068, 4.864, 18.271], [5.131, 9.9, 21.264], [10.266, 3.062, 21.161], [6.306, 1.351, 16.696], [6.534, 10.044, 19.146], [1.555, 2.948, 24.905], [6.478, 4.696, 23.09], [3.891, 0.984, 20.771], [3.79, 5.712, 17.525], [5.373, 6.449, 23.373], [1.229, 4.696, 23.092], [6.817, 6.454, 24.895], [9.794, 4.818, 15.173], [7.685, 3.109, 20.883], [3.961, 8.2, 22.891], [6.477, 1.202, 23.091], [5.361, 2.95, 23.382], [2.59, 6.533, 21.192], [1.132, 10.424, 19.452], [7.668, 4.806, 18.79], [6.818, 9.947, 24.897], [4.991, 0.974, 19.12], [6.488, 8.2, 23.079], [7.94, 6.629, 20.574], [7.956, 1.201, 24.474], [7.684, 0.549, 13.939], [5.372, 9.95, 23.375], [9.835, 8.051, 17.3], [3.999, 2.951, 24.863], [4.033, 8.083, 20.678], [9.2, 4.689, 22.886], [0.978, 3.026, 19.32], [1.566, 6.452, 24.899], [10.459, 3.133, 17.385], [4.006, 9.951, 24.847], [2.028, 1.574, 20.465], [1.229, 1.203, 23.092], [3.948, 1.212, 22.896], [8.846, 4.723, 20.771], [5.651, 8.123, 19.472], [2.704, 4.696, 24.481], [9.249, 2.95, 24.854], [10.22, 4.869, 19.236], [1.24, 8.199, 23.082], [4.826, 4.894, 19.198], [9.212, 8.201, 22.881], [8.736, 1.395, 20.743], [9.141, 4.731, 17.229], [10.523, 9.898, 21.133], [1.565, 9.946, 24.898], [9.075, 1.312, 16.058], [10.831, 7.89, 19.193], [3.96, 4.756, 20.903], [10.116, 1.36, 19.296], [1.048, 6.478, 13.853], [2.174, 4.281, 20.538], [1.262, 5.659, 15.423], [1.43, 6.218, 19.685], [8.347, 8.498, 18.786], [7.56, 1.267, 19.045], [2.85, 9.672, 20.175], [6.419, 9.25, 17.209], [2.641, 6.613, 16.166], [4.711, 2.982, 21.15], [5.661, 2.637, 14.521], [7.22, 1.9, 15.198], [0.495, 8.461, 13.57], [4.394, 8.698, 15.389], [10.74, 1.266, 16.762], [10.744, 9.935, 17.556], [1.353, 1.363, 15.236], [5.814, 4.806, 14.527], [4.777, 4.227, 16.652], [10.649, 2.936, 13.55], [1.763, 1.478, 18.075], [8.005, 3.39, 13.952], [9.893, 7.542, 12.32], [7.567, 3.63, 16.479], [6.13, 2.939, 18.251]]}, "run_times": ["melt and quench of 2 cells with the learned potential PET-MAD, 64 runs (171 atoms): 2,318 to 5,538 s each on 4 vCPUs (AMD EPYC, Intel Xeon).", "r²SCAN relaxation, 128 runs (171 atoms): 137 to 704 s each on 16 vCPUs (AMD EPYC, Intel Xeon).", "HSE06 single point, 4 runs (171 atoms): 494 to 1,164 s each on 16 vCPUs (AMD EPYC, Intel Xeon)."]}